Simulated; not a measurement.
{"formula": "La4Ag2In5", "space_group": "P2/m", "property": "relaxed structure and formation energy", "method": {"name": "r²SCAN", "program": "dft", "known_error": "On alloys and other crystals with few anions or none in our tests, it missed measured formation enthalpies by 0.05 eV per atom and volumes by 1.5% on average. Its competing phases and elements may have used any of our builds. Put on one zero, their energies agreed within 0.13 meV per atom in nine of ten, but about one magnetic run in fifty ended in another state."}, "notes": ["A learned potential took the relaxation's first steps, and DFT finished it. No distortion of lower symmetry was looked for, except any that an order of spins or orbitals brings, so the crystal may be unstable against one.", "The hull is built from a list of measured and predicted phases of these elements, in the same method. Most of those were relaxed by a learned potential and then loosely by DFT, which in a few left the potential's cell as it was.", "In our tests the cohesive energies of 22 transition metals missed by 0.4 eV per atom on average, and a compound carries its elements' errors in proportion.", "The states at the Fermi level are averaged over about 0.1 eV.", "A label such as La1 counts that element's sites, in the structure's order.", "The formation energy is relative to double hcp La, fcc Ag and tetragonal In.", "Our list of phases has no other structure of this formula, so none was compared."], "caution": "Some of these results are doubtful; see the notes after them.", "structure": {"cell": {"a": 8.039, "b": 3.688, "c": 10.42, "beta": 94.38}, "sites": [["La", "2m", 0.2314, 0, 0.5546], ["La", "2m", 0.335, 0, 0.1201], ["Ag", "2n", 0.4414, 0.5, 0.3669], ["In", "1b", 0, 0.5, 0], ["In", "2n", 0.0606, 0.5, 0.2952], ["In", "2n", 0.3025, 0.5, 0.8352]], "relaxed_in": "r²SCAN", "before_relaxation": {"source": "a calculated one from the Alexandria database", "space_group": "P2/m", "cell": {"a": 8.082, "b": 3.675, "c": 10.458, "beta": 94.32}, "sites": [["La", "2m", 0.2311, 0, 0.5558], ["La", "2m", 0.3335, 0, 0.12], ["Ag", "2n", 0.4402, 0.5, 0.3663], ["In", "1b", 0, 0.5, 0], ["In", "2n", 0.0606, 0.5, 0.2968], ["In", "2n", 0.3052, 0.5, 0.8355]]}}, "values": {"formation_energy_eV_per_atom": -0.499, "energy_above_hull_meV_per_atom": 114, "cohesive_energy_eV_per_atom": 3.54, "band_gap_eV": 0.0, "states_at_fermi_level_per_eV_per_atom": 0.79, "unenhanced_sommerfeld_coefficient_mJ_per_K2_per_mol_of_atoms": 1.86, "density_g_per_cm3": 7.25, "volume_Å3_per_atom": 28.0, "magnetic_order": "ferromagnetic", "kind_of_order_is_decided_in_this_method": false, "net_moment_μB_per_formula_unit": 0.62, "dimensions_of_bonding": 3, "is_polar": false, "nearest_neighbours_Å": {"Ag–Ag": 2.86, "Ag–In": 3.06, "In–In": 3.08, "La–Ag": 3.23}, "neighbours": {"La1": "4 Ag (2 at 3.25 and 2 at 3.26 Å), 6 In (2 at 3.45 and 4 at 3.47 Å) and 3 La (2 at 3.69 and 1 at 3.81 Å)", "La2": "2 Ag at 3.23 Å, 8 In (2 at 3.42, 2 at 3.45 and 4 at 3.49 Å) and 3 La (2 at 3.69 and 1 at 3.78 Å)", "Ag": "3 Ag (1 at 2.86 and 2 at 3.69 Å), 2 In at 3.06 and 3.10 Å and 6 La (2 at 3.23, 2 at 3.25 and 2 at 3.26 Å)", "In1": "6 In (4 at 3.08 and 2 at 3.69 Å) and 4 La at 3.42 Å", "In2": "4 In (1 at 3.08, 1 at 3.12 and 2 at 3.69 Å), 1 Ag at 3.10 Å and 6 La (2 at 3.45, 2 at 3.47 and 2 at 3.49 Å)", "In3": "1 Ag at 3.06 Å, 4 In (1 at 3.08, 1 at 3.12 and 2 at 3.69 Å) and 6 La (2 at 3.45, 2 at 3.47 and 2 at 3.49 Å)"}, "lowest_mixture_of_other_formulas": [{"formula": "La2AgIn3", "space_group": "P3m1", "share_of_atoms": 0.545, "formation_energy_eV_per_atom": -0.631, "structure_is_from": "our own calculations"}, {"formula": "LaAgIn", "space_group": "Imm2", "share_of_atoms": 0.273, "formation_energy_eV_per_atom": -0.546, "structure_is_from": "Alexandria"}, {"formula": "LaIn", "space_group": "I4/mmm", "share_of_atoms": 0.182, "formation_energy_eV_per_atom": -0.66, "structure_is_from": "our own calculations"}], "energy_above_that_mixture_meV_per_atom": 114}, "notes_on_the_results": {"notes": ["The magnetic order is undecided, since the lowest states are too close to rank with confidence. DFT often gives a metal weak moments that the real one lacks, so this one's may not be real."]}, "run_times": {"relaxation_and_ground_state": ["The learned potential PET-MAD, first guess at the structure, which DFT may not use (11 atoms): 12 s on 4 vCPUs (AMD EPYC).", "r²SCAN single point, 2 runs (11 atoms): 19 s (120 k-points, light settings) and 25 s (36 k-points, spin-polarised) on 4 vCPUs (Intel Xeon).", "r²SCAN single point, 12 runs: from 13 s (11 atoms, 120 k-points, spin-polarised, light settings) to 3.0 min (22 atoms, 60 k-points, spin-polarised, light settings) on 16 vCPUs (Intel Xeon), summing to 9.2 min.", "r²SCAN relaxation, 3 runs (11 atoms): from 26 s (120 k-points, 6 steps) to 79 s (140 k-points, spin-polarised, 8 steps) on 16 vCPUs (Intel Xeon), summing to 2.5 min.", "r²SCAN single point with band energies (11 atoms, 280 k-points, bands at 213 k-points, spin-polarised): 52 s on 16 vCPUs (Intel Xeon).", "Together these used 3.4 vCPU-hours."]}}